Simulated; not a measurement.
{"formula": "Ca5YGa6", "space_group": "Immm", "property": "Bader charges", "method": {"name": "r²SCAN, with Bader's analysis of the density", "program": "our DFT code", "known_error": "In our tests on over 100 crystals, our DFT code's and VASP's mean charges of an element differed by 0.01 e in the median, and by about 0.3 e at most, in perchlorates, where our DFT code's match a calculation with all the electrons."}, "notes": ["Sites are numbered by element in the order of the structure's list, and are given only where an element's atoms differ by 0.05 e or more.", "A Bader charge is not an oxidation state: in a salt it's usually smaller, and in an alloy it also counts how the atoms share the space.", "Our own script averages the atoms' charges, and gives any maximum of the density on a bond between two like atoms of a non-metal or metalloid to those atoms.", "Electrons between the atoms, as in an electride, count as an atom's unless the density has a maximum there."], "values": {"mean_charges_e": {"Ca": 1.3, "Y": 1.49, "Ga": -1.33}, "charges_of_unlike_sites_e": {"Ga1": -1.29, "Ga2": -1.35}, "mean_basin_volumes_Å3": {"Ca": 14.8, "Y": 17.5, "Ga": 32.7}}, "structure": {"cell": {"a": 5.183, "b": 7.15, "c": 15.524}, "sites": [["Ca", "2a", 0, 0, 0], ["Ca", "4i", 0, 0, 0.3239], ["Ca", "4j", 0.5, 0, 0.1618], ["Y", "2d", 0.5, 0, 0.5], ["Ga", "4h", 0, 0.2286, 0.5], ["Ga", "8l", 0, 0.2645, 0.1635]], "relaxed_in": "r²SCAN", "starting_structure": "a calculated one from the Alexandria database"}, "ground_state": {"method": "r²SCAN", "program": "our DFT code", "energy_above_hull_meV_per_atom": 62, "magnetic_order": "none"}, "run_times": {"this_property": ["Our DFT code, r²SCAN single point with Bader charges (12 atoms, 320 k-points): 14 s on 16 vCPUs (Intel Xeon)."]}}